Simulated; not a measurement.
{"formula": "Ag2Ga2SeS3", "space_group": "C2", "property": "point defect", "of": {"defect": "S on Se's site"}, "method": {"name": "r²SCAN supercell at one k-point, searched from several starting structures in PBEsol, corrected for its size, and set against HSE06's band edges", "program": "VASP 6.6.1, with our DFT code for the band edges and the permittivity, and pydefect 0.10.1 for the correction", "known_error": "This sort of defect wasn't checked systematically, but donors' levels deeper than 0.1 eV were 0.4 eV from measured ones on average, and anion vacancies' 0.6 eV; formation energies were 0.5 eV off for Schottky and Frenkel pairs, nearly all in halides, and a like calculation of neutral oxygen vacancies was 0.8 eV off."}, "notes": ["Charges from +2 to −2 were calculated, in a supercell of 48 atoms whose images lie 10.6 Å apart. There, at one mean-value k-point, away from Γ, VASP relaxed 15 defect structures with PBEsol, and then, with r²SCAN, the best at each charge that the defect held. A relaxation stops, often at its first step in the second functional, once it is predicted to gain under 4 meV more in the first or 8 meV in the second, and that gain is counted. One that runs out of steps may have up to 50 meV left. The size correction (after Kumagai and Oba) uses a static permittivity of 9.4 to 9.6 by axis.", "An electron that might trap itself beside it wasn't sought. Only the nearest neighbours are listed, so longer bonds may be left out.", "The remaining notes are on the crystal's structure and ground state.", "r²SCAN puts Cu's and Ag's filled d levels too high, so such a compound's gap is typically 0.6 to 1.1 eV too narrow, and can close."], "caution": "Some of these results are doubtful; see the notes after them.", "structure": {"cell": {"a": 11.988, "b": 5.763, "c": 5.877, "beta": 118.54}, "sites": [["Ag", "4c", 0.135, 0, 0.871], ["Ga", "4c", 0.126, 0.4825, 0.3803], ["Se", "2a", 0, 0.7101, 0], ["S", "2b", 0, 0.2732, 0.5], ["S", "4c", 0.249, 0.2322, 0.2919]], "relaxed_in": "r²SCAN", "starting_structure": "a calculated one from the Materials Project"}, "values": {"host_band_gap_eV": 2.03, "stable_charges": [0], "transition_levels": [], "formation_energy_with_fermi_level_at_valence_band_top_eV": {"0": 0.0}, "formation_energy_with_fermi_level_in_mid_gap_eV": 0.0, "growth_for_these_energies": {"favours_the_defect": "most", "chemical_potentials_from_elements_at_0_K_eV": {"S": -0.18, "Se": 0.0}, "in_equilibrium_with": ["solid AgGaS₂ from the Materials Project"]}}, "ground_state": {"method": "r²SCAN", "program": "our DFT code", "energy_above_hull_meV_per_atom": 3, "magnetic_order": "none"}, "notes_on_the_results": {"notes": ["Aligned by the mean electrostatic potential, HSE06's valence-band top lies 0.45 eV below r²SCAN's, and its conduction-band bottom 0.22 eV above r²SCAN's, whose gap is 1.36 eV with the supercell's settings. Unless it is said below, a deep level stays put while those edges move, so its depth changes by that edge's shift.", "The defect is neutral at every Fermi level, with no level in the gap.", "At a charge of 0, it has 2 Ga at 2.30 Å and 2 Ag at 2.58 Å, where Se had 2 Ga at 2.40 Å and 2 Ag at 2.68 Å.", "These energies put the crystal 3 meV per atom above its competing phases of other formulas, which is within the functional's error, so it is taken as level with them, which narrows the chemical potentials' range or fixes them.", "With the Fermi level at the valence-band top, the formation energy is 1.39 eV at a charge of +2. By these runs that charge is never stable, and in a larger cell the defect may not keep it."]}, "run_times": {"this_property": ["Our DFT code, r²SCAN single point (8 atoms, 60 k-points): 12 s on 4 vCPUs (AMD EPYC).", "Our DFT code, HSE06 single point with band energies (8 atoms, 100 k-points, bands at 3 k-points): 99 s on 16 vCPUs (AMD EPYC).", "Our DFT code, r²SCAN single point with band energies (8 atoms, 5×5×5 k-mesh, bands at 4 k-points): 16 s on 4 vCPUs (AMD EPYC).", "Our DFT code, r²SCAN DFPT Γ-point phonons, permittivity and Born charges with their ground state (8 atoms, 128 k-points, 726-point k-mesh for the density and further k-points of its own for the field's response): 2.3 min on 16 vCPUs (AMD EPYC).", "pydefect, finite-size charge corrections, 14 runs: 3 to 4 s each on 4 vCPUs (AMD EPYC), summing to 44 s.", "Its runs, timed or not, include those on the perfect crystal, and any on an element, but not those behind its hull of competing phases."]}}